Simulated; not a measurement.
{"formula": "Ba3Ca4Au4", "space_group": "Immm", "property": "relaxed structure and formation energy", "method": {"name": "r²SCAN", "program": "dft", "known_error": "On alloys and other crystals with few anions or none in our tests, it missed measured formation enthalpies by 0.05 eV per atom and volumes by 1.5% on average. Its competing phases and elements may have used any of our builds. Put on one zero, their energies agreed within 0.13 meV per atom in nine of ten, but about one magnetic run in fifty ended in another state."}, "notes": ["A learned potential took the relaxation's first steps, and DFT finished it. No distortion of lower symmetry was looked for, except any that an order of spins or orbitals brings, so the crystal may be unstable against one.", "The values with spin–orbit coupling rest on a further run, with no atom moved. All the others leave it out.", "The hull is built from a list of measured and predicted phases of these elements, in the same method. Most of those were relaxed by a learned potential and then loosely by DFT, which in a few left the potential's cell as it was.", "In our tests the cohesive energies of 22 transition metals missed by 0.4 eV per atom on average, and a compound carries its elements' errors in proportion.", "The states at the Fermi level are averaged over about 0.1 eV.", "A label such as Ba1 counts that element's sites, in the structure's order.", "The formation energy is relative to bcc Ba, fcc Ca and fcc Au.", "Our list of phases has no other structure of this formula, so none was compared."], "structure": {"cell": {"a": 4.374, "b": 9.466, "c": 17.6}, "sites": [["Ba", "2a", 0, 0, 0], ["Ba", "4j", 0.5, 0, 0.3965], ["Ca", "8l", 0, 0.3121, 0.3255], ["Au", "4h", 0, 0.2211, 0.5], ["Au", "4i", 0, 0, 0.2443]], "relaxed_in": "r²SCAN", "before_relaxation": {"source": "a calculated one from the Alexandria database", "space_group": "Immm", "cell": {"a": 4.46, "b": 9.526, "c": 17.491}, "sites": [["Ba", "2a", 0, 0, 0], ["Ba", "4j", 0.5, 0, 0.3939], ["Ca", "8l", 0, 0.3111, 0.3261], ["Au", "4h", 0, 0.2173, 0.5], ["Au", "4i", 0, 0, 0.2407]]}}, "values": {"formation_energy_eV_per_atom": -0.622, "energy_above_hull_meV_per_atom": 38, "cohesive_energy_eV_per_atom": 3.18, "band_gap_eV": 0.0, "states_at_fermi_level_per_eV_per_atom": 0.79, "unenhanced_sommerfeld_coefficient_mJ_per_K2_per_mol_of_atoms": 1.86, "density_g_per_cm3": 6.2, "volume_Å3_per_atom": 33.13, "magnetic_order": "none", "formation_energy_with_spin_orbit_eV_per_atom": -0.629, "band_gap_with_spin_orbit_eV": 0.0, "states_at_fermi_level_with_spin_orbit_per_eV_per_atom": 0.79, "dimensions_of_bonding": 3, "is_polar": false, "nearest_neighbours_Å": {"Ca–Au": 3.07, "Ba–Au": 3.43}, "neighbours": {"Ba1": "4 Au at 3.43 Å and 8 Ca at 4.17 Å", "Ba2": "6 Au (2 at 3.46 and 4 at 3.53 Å), 1 Ba at 3.64 Å and 4 Ca at 3.88 Å", "Ca": "4 Au (2 at 3.07, 1 at 3.19 and 1 at 3.28 Å), 3 Ca (1 at 3.56 and 2 at 3.64 Å) and 5 Ba (2 at 3.88, 2 at 4.17 and 1 at 4.29 Å)", "Au1": "2 Ca at 3.19 Å and 6 Ba (2 at 3.43 and 4 at 3.53 Å)", "Au2": "6 Ca (4 at 3.07 and 2 at 3.28 Å) and 2 Ba at 3.46 Å"}, "lowest_mixture_of_other_formulas": [{"formula": "Ca3Au2", "space_group": "R-3", "share_of_atoms": 0.492, "formation_energy_eV_per_atom": -0.747, "structure_is_by_analogy": true}, {"formula": "Ba3Au", "space_group": "P6_322", "share_of_atoms": 0.303, "formation_energy_eV_per_atom": -0.436, "structure_is_from": "our own calculations"}, {"formula": "Ba2Ca3Au4", "space_group": "P2_1/c", "share_of_atoms": 0.204, "formation_energy_eV_per_atom": -0.783, "structure_is_from": "Alexandria"}], "energy_above_that_mixture_meV_per_atom": 38}, "notes_on_the_results": {"notes": ["The relaxed crystal is itself among the listed phases, one from Alexandria.", "No lower state came from starting with parallel spins."]}, "run_times": {"relaxation_and_ground_state": ["The learned potential PET-MAD, first guess at the structure, which DFT may not use (11 atoms): 10 s on 4 vCPUs (AMD EPYC).", "r²SCAN single point, 5 runs (11 atoms): from 10 s (120 k-points, light settings) to 50 s (120 k-points, spin-polarised, light settings) on 4 vCPUs, summing to 2.0 min.", "r²SCAN relaxation (11 atoms, 135 k-points, 5 steps): 49 s on 4 vCPUs (Intel Xeon 6975P-C).", "r²SCAN single point with band energies (11 atoms, 135 k-points, bands at 136 k-points): 16 s on 16 vCPUs (AMD EPYC).", "r²SCAN single point with density of states (11 atoms, 60 k-points, 480-point k-mesh for the density of states): 25 s on 4 vCPUs (AMD EPYC 9R45).", "r²SCAN+SOC single point with density of states (11 atoms, 60 k-points, 480-point k-mesh for the density of states): 5 s on one H100 GPU.", "Together these used 18 vCPU-minutes and 5 s of an H100."]}}